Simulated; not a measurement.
{"formula": "Zr3Fe2Co", "space_group": "P4/mmm", "property": "Bader charges", "method": {"name": "r²SCAN, with Bader's analysis of the density", "program": "our DFT code", "known_error": "In our tests on over 100 crystals, our DFT code's and VASP's mean charges of an element differed by 0.01 e in the median, and by about 0.3 e at most, in perchlorates, where our DFT code's match a calculation with all the electrons."}, "notes": ["Sites are numbered by element in the order of the structure's list, and are given only where an element's atoms differ by 0.05 e or more.", "A Bader charge is not an oxidation state: in a salt it's usually smaller, and in an alloy it also counts how the atoms share the space.", "Our own script averages the atoms' charges, and gives any maximum of the density on a bond between two like atoms of a non-metal or metalloid to those atoms.", "Electrons between the atoms, as in an electride, count as an atom's unless the density has a maximum there.", "The remaining notes are on the crystal's structure and ground state.", "r²SCAN puts the magnetic metals Cr, Fe and Co too low in energy beside many of their compounds, so one that has been made can seem unstable, most of all where that element is among its competing phases.", "r²SCAN can give a metal moments that are too large, or that the real one lacks, and can choose the wrong order."], "structure": {"cell": {"a": 3.201, "c": 9.637}, "sites": [["Zr", "1a", 0, 0, 0], ["Zr", "2g", 0, 0, 0.3312], ["Fe", "2h", 0.5, 0.5, 0.1684], ["Co", "1d", 0.5, 0.5, 0.5]], "relaxed_in": "r²SCAN", "starting_structure": "a guess, made by putting other elements into a known structure and scaling its cell"}, "values": {"mean_charges_e": {"Zr": 1.27, "Fe": -1.26, "Co": -1.29}, "charges_of_unlike_sites_e": {"Zr1": 1.23, "Zr2": 1.29}, "mean_basin_volumes_Å3": {"Zr": 14.5, "Fe": 18.3, "Co": 18.5}}, "ground_state": {"method": "r²SCAN", "program": "our DFT code", "energy_above_hull_meV_per_atom": 80, "magnetic_order": "ferrimagnetic"}, "run_times": {"this_property": ["Our DFT code, r²SCAN single point with Bader charges (6 atoms, 1,024 k-points, spin-polarised): 77 s on 4 vCPUs (AMD EPYC)."]}}